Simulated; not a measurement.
{"formula": "Tl3ThF7", "space_group": "Cmcm", "property": "electric field gradients and quadrupole couplings", "method": {"name": "r²SCAN", "program": "dft", "known_error": "In our tests on 74 crystals, 83 quadrupole couplings of various elements lay typically 10% from the measured ones, and within 25% four times in five, though small ones can be far off."}, "notes": ["The gradients are for atoms at rest. Vzz is the tensor's principal value of largest size. A coupling is the size of eQVzz/h, for the isotope's tabulated quadrupole moment Q (Stone, IAEA, INDC(NDS)-0833, 2021). A site's number counts its element's sites in the structure's order.", "Spin–orbit coupling is left out, which can move the gradients at and beside Tl and Th. In our tests it moved some heavy elements' by next to nothing, and Bi's in Bi₂Se₃ by over half.", "The remaining notes are on the crystal's structure and ground state.", "Without spin–orbit coupling, the gap in r²SCAN of a halide of Tl or Pb is typically about 10% too narrow.", "With spin–orbit coupling a gap in r²SCAN is usually too narrow, so it needn't be nearer the real one than the gap without."], "caution": "Some of these results are doubtful; see the notes after them.", "structure": {"cell": {"a": 9.713, "b": 19.079, "c": 8.471}, "sites": [["Tl", "8f", 0, 0.1365, 0.0351], ["Tl", "8g", 0.1888, 0.9839, 0.25], ["Tl", "8g", 0.2309, 0.7577, 0.25], ["Th", "8f", 0, 0.3919, 0.5007], ["F", "4a", 0, 0, 0], ["F", "4c", 0, 0.323, 0.25], ["F", "4c", 0, 0.4514, 0.25], ["F", "4c", 0, 0.8608, 0.25], ["F", "8e", 0.3676, 0, 0], ["F", "8f", 0, 0.2766, 0.5664], ["F", "8g", 0.1281, 0.6054, 0.25], ["F", "16h", 0.2262, 0.3652, 0.0582]], "relaxed_in": "r²SCAN", "starting_structure": "a measured one from the Crystallography Open Database"}, "values": {"sites": {"Tl1": {"Vzz_1e21_V_per_m2": -15.2, "asymmetry": 0.63}, "Tl2": {"Vzz_1e21_V_per_m2": 6.66, "asymmetry": 0.36}, "Tl3": {"Vzz_1e21_V_per_m2": -8.33, "asymmetry": 0.29}, "Th": {"Vzz_1e21_V_per_m2": 22.9, "asymmetry": 0.07, "Vzz_axis": "towards a neighbouring F", "isotope": "229Th", "quadrupole_coupling_size_MHz": 1726, "highest_NQR_line_MHz": 517}, "F1": {"Vzz_1e21_V_per_m2": 2.53, "asymmetry": 0.12}, "F2": {"Vzz_1e21_V_per_m2": 3.62, "asymmetry": 0.01}, "F3": {"Vzz_1e21_V_per_m2": 3.06, "asymmetry": 0.86}, "F4": {"Vzz_1e21_V_per_m2": 5.02, "asymmetry": 0.01}, "F5": {"Vzz_1e21_V_per_m2": 2.82, "asymmetry": 0.59}, "F6": {"Vzz_1e21_V_per_m2": -1.97, "asymmetry": 0.85}, "F7": {"Vzz_1e21_V_per_m2": 3.15, "asymmetry": 0.32}, "F8": {"Vzz_1e21_V_per_m2": 2.37, "asymmetry": 0.41}}}, "ground_state": {"method": "r²SCAN", "program": "dft", "energy_above_hull_meV_per_atom": 0, "magnetic_order": "none"}, "notes_on_the_results": {"notes": ["Among the atoms of Th, Vzz lies along 2 different directions.", "We haven't compared a gradient at Tl1, Tl2, Tl3 and Th with measurement, so the known error doesn't cover it.", "Where the asymmetry is near 1, Vzz's sign and axis say little.", "The remaining notes are on the crystal's structure and ground state.", "The crystal's relaxation began in space group P2_1/m with 44 atoms in the primitive cell, and ended within 0.03 Å of the higher symmetry of space group Cmcm.", "Learned potentials relaxed some other structures of this formula and put them higher, and DFT didn't calculate them, so one may still be lower.", "The ground state's band edges weren't searched for again with spin–orbit coupling, so its gap with that may be too wide."]}, "run_times": {"this_property": ["r²SCAN single point with electric field gradients (44 atoms, 60 k-points): 33 s on 16 vCPUs (AMD EPYC)."]}}